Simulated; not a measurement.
{"formula": "Na2CuAlP2", "space_group": "Ibam", "property": "band gap", "method": {"name": "HSE06, without phonons or spin–orbit coupling, but for the values that name the coupling", "program": "dft", "known_error": "In our tests on 80 compounds of Cu or Ag, HSE06 missed the measured gap by 0.35 eV on average, and was usually too narrow."}, "notes": ["HSE06's band edges were sought on its k-mesh, at points where the ground state's bands lie at or near their edges, and where its own levels pointed to a narrower gap. So a place that symmetry doesn't fix is usually taken from those bands, and is only rough.", "Coordinates of k are in the reciprocal axes of the conventional cell."], "structure": {"cell": {"a": 5.48, "b": 13.667, "c": 5.753}, "sites": [["Na", "8j", 0.2295, 0.1781, 0], ["Cu", "4a", 0, 0, 0.25], ["Al", "4b", 0.5, 0, 0.25], ["P", "8j", 0.2373, 0.3968, 0]], "relaxed_in": "r²SCAN", "starting_structure": "a calculated one from the Alexandria database"}, "values": {"band_gap_eV": 1.97, "gap_type": "indirect", "valence_top_at": "Γ", "conduction_bottom_at": "near k = (0, 1, 0.2)", "least_direct_gap_eV": 2.14, "least_direct_gap_at": "Γ", "band_gap_with_spin_orbit_eV": 1.97}, "ground_state": {"method": "r²SCAN", "program": "dft", "energy_above_hull_meV_per_atom": 0, "band_gap_eV": 1.59, "magnetic_order": "none"}, "notes_on_the_results": {"notes": ["Spin–orbit coupling doesn't change the gap in r²SCAN on this structure, and so is taken not to change HSE06's."]}, "run_times": {"this_property": ["HSE06 single point with band energies (12 atoms, 48 k-points, bands at 6 k-points): 17 s on 16 vCPUs (AMD EPYC).", "r²SCAN+SOC single point with band energies (12 atoms, 48 k-points, with a search for the band edges over many further k-points): 10 s on 16 vCPUs (AMD EPYC).", "Together these used 7.2 vCPU-minutes.", "Of these, the runs added for a study of the band edges with spin–orbit coupling (methods run: r²SCAN+SOC) used 2.7 vCPU-minutes.", "A calculation may also rest on runs that weren't added for it."]}}